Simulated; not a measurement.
{"formula": "Cu2ZnGeTe4", "space_group": "I-4", "property": "point defect", "of": {"defect": "Te vacancy"}, "method": {"name": "HSE06 supercell at one k-point, with the atoms held where r²SCAN+rVV10 left them after a search in PBEsol, and corrected for its size", "program": "VASP 6.6.1, with our DFT code for the band gap and the permittivities, and pydefect 0.10.1 for the correction", "known_error": "Seven anion vacancies' levels were 0.5 eV from measured ones on average; those tests had no host whose gap r²SCAN closes."}, "notes": ["The remaining notes are on the crystal's structure and ground state.", "r²SCAN+rVV10 puts Cu's and Ag's filled d levels too high, so such a compound's gap is typically 0.6 to 1.1 eV too narrow, and can close."], "caution": "Some of these results are doubtful; see the notes after them.", "structure": {"cell": {"a": 5.991, "c": 11.923}, "sites": [["Cu", "2a", 0, 0, 0], ["Cu", "2c", 0, 0.5, 0.25], ["Zn", "2b", 0, 0, 0.5], ["Ge", "2d", 0, 0.5, 0.75], ["Te", "8g", 0.239, 0.2491, 0.1236]], "relaxed_in": "r²SCAN+rVV10", "starting_structure": "a calculated one from the Materials Project"}, "values": {"host_band_gap_eV": 0.55, "stable_charges": [0], "further_charges_may_be_stable": true, "transition_levels": []}, "ground_state": {"method": "r²SCAN+rVV10", "program": "our DFT code", "energy_above_hull_meV_per_atom": 11, "magnetic_order": "none"}, "notes_on_the_results": {"notes": ["Charges from +2 to 0 were calculated, in a supercell of 48 atoms whose images lie 11.2 Å apart. There, at one mean-value k-point, away from Γ, VASP relaxed six defect structures with PBEsol, and then, with r²SCAN+rVV10, the best at each charge that the defect held. A relaxation stops, often at its first step in the second functional, once it is predicted to gain under 4 meV more in the first or 8 meV in the second, and that gain is counted. One that runs out of steps may have up to 50 meV left. The size correction (after Kumagai and Oba) uses a static permittivity of 14.5 to 14.8 by axis, from our DFT code's perturbation theory with r²SCAN. That functional gives this crystal a direct gap of only 0.22 eV, so the permittivity is a rough one, from a coarse k-mesh that avoids the points of high symmetry.", "VASP then ran HSE06 on one of the defect's structures and on the perfect cell, with the atoms held. Those are the states that were stable in r²SCAN or might become so, and the hybrid hasn't tested any other charge. The valence-band top is the perfect cell's highest level, moved by r²SCAN's step from its k-point to the true top, and the gap of 0.5 eV is HSE06's by our DFT code. Spin–orbit coupling is left out, and may narrow that gap by up to a few tenths of an eV.", "The defect is neutral at every Fermi level, with no level found in the gap. No positive state was found to be stable in the gap. No negative state was found to be stable in the gap.", "Counting from the valence-band top, the study from r²SCAN+rVV10's energies, in the same gap, has no level in the gap.", "At a charge of 0, its 2 nearest Cu (at first 2.54 to 2.57 Å away) move about 0.5 Å outwards, its nearest Zn (at first 2.62 Å away) moves about 0.5 Å outwards, and its nearest Ge (at first 2.64 Å away) moves about 0.55 Å inwards.", "No run was made at a negative charge, since the search stops where PBEsol shows no level of the defect's own for more electrons, so such a state isn't ruled out.", "In r²SCAN+rVV10 the crystal's bands meet or nearly do, so its step to the valence-band top is rough."]}, "run_times": {"this_property": ["Our DFT code, r²SCAN single point, 2 runs (8 atoms): 10 s (4×4×4 k-mesh) and 24 s (432 k-points) on 4 vCPUs (AMD EPYC).", "Our DFT code, r²SCAN single point with band energies (8 atoms, 200 k-points, bands at 162 k-points): 18 s on 16 vCPUs (AMD EPYC).", "Our DFT code, r²SCAN single point with band energies, 3 runs (8 atoms): from 11 s (5×5×5 k-mesh, bands at 4 k-points) to 15 s (200 k-points, bands at 3 k-points) on 4 vCPUs (AMD EPYC), summing to 41 s.", "Our DFT code, HSE06 single point with band energies, 2 runs (8 atoms, 75 k-points, bands at 3 k-points): 68 to 72 s each on 16 vCPUs (AMD EPYC).", "Our DFT code, HSE06 single point (8 atoms, 75 k-points): 43 s on 16 vCPUs (AMD EPYC).", "Our DFT code, r²SCAN DFPT permittivity and Born charges with their ground state (8 atoms, 4×4×4 k-mesh): 3.2 min on 16 vCPUs (AMD EPYC).", "Our DFT code, r²SCAN DFPT Γ-point phonons with their ground state (8 atoms, 4×4×4 k-mesh): 11 min on 16 vCPUs (AMD EPYC).", "pydefect, finite-size charge corrections, 3 runs: 2 s each on 4 vCPUs (AMD EPYC), summing to 6 s.", "Its runs, timed or not, include those on the perfect crystal, and the semilocal search for the defect's structures."]}}